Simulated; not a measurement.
{"formula": "NaLiCO3", "space_group": "P-62m", "property": "relaxed structure and formation energy", "method": {"name": "r²SCAN", "program": "dft", "known_error": "On oxides and halides in our tests, it missed measured formation enthalpies by 0.07 eV per atom and volumes by 1% on average. Its competing phases and elements may have used any of our builds. Put on one zero, their energies agreed within 0.13 meV per atom in nine of ten, but about one magnetic run in fifty ended in another state."}, "notes": ["A learned potential took the relaxation's first steps, and DFT finished it. No distortion of lower symmetry was looked for, except any that an order of spins or orbitals brings, so the crystal may be unstable against one.", "The hull is built from a list of measured and predicted phases of these elements, in the same method. Most of those were relaxed by a learned potential and then loosely by DFT, which in a few left the potential's cell as it was.", "A label such as C1 counts that element's sites, in the structure's order.", "The formation energy is relative to bcc Na, bcc Li, graphite and O₂ molecules.", "The gap in r²SCAN is typically 20 to 30% too narrow, by our tests."], "structure": {"cell": {"a": 8.305, "c": 3.316}, "sites": [["Na", "3f", 0.3476, 0, 0], ["Li", "3g", 0.7129, 0, 0.5], ["C", "1a", 0, 0, 0], ["C", "2d", "1/3", "2/3", 0.5], ["O", "3f", 0.8452, 0, 0], ["O", "6k", 0.2374, 0.4879, 0.5]], "relaxed_in": "r²SCAN", "before_relaxation": {"source": "a calculated one from the Open Quantum Materials Database", "space_group": "P-62m", "cell": {"a": 8.257, "c": 3.171}, "sites": [["Na", "3f", 0.3443, 0, 0], ["Li", "3g", 0.7076, 0, 0.5], ["C", "1a", 0, 0, 0], ["C", "2d", "1/3", "2/3", 0.5], ["O", "3f", 0.8434, 0, 0], ["O", "6k", 0.2343, 0.4861, 0.5]]}}, "values": {"formation_energy_eV_per_atom": -1.941, "energy_above_hull_meV_per_atom": 13, "cohesive_energy_eV_per_atom": 5.07, "band_gap_eV": 5.04, "gap_is_direct": true, "least_direct_gap_eV": 5.04, "density_g_per_cm3": 2.26, "volume_Å3_per_atom": 11.0, "magnetic_order": "none", "dimensions_of_bonding": 3, "is_polar": false, "nearest_neighbours_Å": {"C–O": 1.29, "Li–O": 1.91, "Na–O": 2.39}, "neighbours": {"Na": "6 O (4 at 2.39 and 2 at 2.50 Å) [distorted NaO₆ trigonal prism]", "Li": "4 O (2 at 1.91 and 2 at 1.99 Å) [LiO₄, with angles of 100, 113 and 142°]", "C1": "3 O at 1.29 Å", "C2": "3 O at 1.29 Å", "O1": "1 C at 1.29 Å, 2 Li at 1.99 Å and 2 Na at 2.50 Å", "O2": "1 C at 1.29 Å, 1 Li at 1.91 Å and 2 Na at 2.39 Å"}, "shortest_distances_of_other_pairs_Å": {"Na–Li": 3.14, "Na–Na": 3.32, "Li–Li": 3.32}, "lowest_mixture_of_other_formulas": [{"formula": "Li2CO3", "space_group": "C2/c", "share_of_atoms": 0.5, "formation_energy_eV_per_atom": -2.024, "structure_is_from": "the Materials Project"}, {"formula": "Na2CO3", "space_group": "P2_1/c", "share_of_atoms": 0.5, "formation_energy_eV_per_atom": -1.877, "structure_is_by_analogy": true}], "energy_above_that_mixture_meV_per_atom": 9}, "measured": ["Measured on NaLiCO3 (P1): volume 10.78 Å³/atom (295 K, diffraction)."], "notes_on_the_results": {"notes": ["Through its 6 O, Na shares edges with 2 Na, 4 Li and 1 C, and corners with 2 Na (Na–O–Na 173°) and 4 C. Through its 4 O, Li shares edges with 4 Na, and corners with 2 Li (Li–O–Li 113°) and 4 C. Through its 3 O, C1 shares edges with 3 Na, and corners with 6 Li. Through its 3 O, C2 shares corners with 6 Na and 3 Li.", "The crystal lies 13 meV per atom above another structure of this formula, a measured one (COD 2004377) in space group P1. That structure has a formation energy of −1.954 eV per atom and 10.7 Å³ per atom, and is listed with 54 atoms in its primitive cell. On its own mesh of k-points, that structure's gap is 5.4 eV in r²SCAN.", "No moments survive from a start with parallel spins.", "The band gap is direct, at Γ. The valence bands are as high at A, to within 0.01 eV."]}, "run_times": {"relaxation_and_ground_state": ["r²SCAN single point, 2 runs (18 atoms): 9 s (275 k-points) and 36 s (63 k-points, spin-polarised) on 4 vCPUs (AMD EPYC).", "r²SCAN relaxation (18 atoms, 63 k-points, 5 steps): 20 s on 4 vCPUs (Intel Xeon Platinum 8375C).", "r²SCAN single point with band energies, 2 runs (18 atoms, 63 k-points): 5 s (bands at 9 k-points) and 14 s (bands at 60 k-points) on 4 vCPUs (AMD EPYC 9R45).", "Together these used 5.6 vCPU-minutes."]}}